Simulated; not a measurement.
{"formula": "LaZn5", "space_group": "P6/mmm", "property": "electric field gradients and quadrupole couplings", "method": {"name": "r²SCAN", "program": "dft", "known_error": "In our tests on 74 crystals, 83 quadrupole couplings of various elements lay typically 10% from the measured ones, and within 25% four times in five, though small ones can be far off."}, "notes": ["The gradients are for atoms at rest. Vzz is the tensor's principal value of largest size. A coupling is the size of eQVzz/h, for the isotope's tabulated quadrupole moment Q (Stone, IAEA, INDC(NDS)-0833, 2021). A site's number counts its element's sites in the structure's order."], "caution": "Some of these results are doubtful; see the notes after them.", "structure": {"cell": {"a": 5.423, "c": 4.204}, "sites": [["La", "1a", 0, 0, 0], ["Zn", "2c", "1/3", "2/3", 0], ["Zn", "3g", 0.5, 0, 0.5]], "relaxed_in": "r²SCAN", "starting_structure": "a measured one from the Crystallography Open Database"}, "values": {"sites": {"La": {"Vzz_1e21_V_per_m2": -1.1, "asymmetry": 0.0, "Vzz_axis": "along c", "isotope": "139La", "quadrupole_coupling_size_MHz": 5.46, "highest_NQR_line_MHz": 1.17}, "Zn1": {"Vzz_1e21_V_per_m2": -3.42, "asymmetry": 0.0, "isotope": "67Zn", "quadrupole_coupling_size_MHz": 10.1, "highest_NQR_line_MHz": 3.02}, "Zn2": {"Vzz_1e21_V_per_m2": 1.46, "asymmetry": 0.16, "isotope": "67Zn", "quadrupole_coupling_size_MHz": 4.3, "highest_NQR_line_MHz": 1.28}}}, "ground_state": {"method": "r²SCAN", "program": "dft", "energy_above_hull_meV_per_atom": 1, "magnetic_order": "none"}, "notes_on_the_results": {"notes": ["At La, a coarser mesh of k-points changes the gradient by 11%.", "At Zn1 and Zn2, a coarser mesh of k-points may change the gradient by up to a quarter, or by 0.04 × 10²¹ V/m² where it is small.", "The remaining notes are on the crystal's structure and ground state.", "Learned potentials relaxed some other structures of this formula and put them higher, and DFT didn't calculate them, so one may still be lower."]}, "run_times": {"this_property": ["r²SCAN single point with electric field gradients, 2 runs (6 atoms): 18 s (2,160 k-points) and 30 s (4,500 k-points) on 4 vCPUs (Intel Xeon)."]}}